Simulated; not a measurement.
{"step": "CH3* → CH2* + H*", "covered_by": "CH3*, 10 in the cell, or 7.4 a nm²", "face": "Mo₃Si(110)", "about": "Part of a network of reactions for the thermal atomic layer deposition of Mo3Si on itself. The slab was cut from the crystal at rev-vdW-DF2's lattice (a = 4.891 Å), and is 6.7 Å thick, with its lowest 44% of atoms held and Si outermost. In rev-vdW-DF2 it had the lowest surface energy of 15 endings of 5 low-index faces that aren't polar, each in its smallest cell, at chemical potentials midway between those of the film's equilibria with its two neighbouring solids. In rev-vdW-DF2's tests of this slab with Cl, CO and an adatom, a finer k-mesh than the energies' moved an energy of adsorption by up to 0.008 eV (0.5%), a wider cell (where the site was the same) by 0.005 eV (0.3%), and more held layers by 0.05 eV (3.1%), where the percentages are of those energies' mean size.", "method": "Plane-wave PAW DFT in our DFT code. rev-vdW-DF2 made the structures and vibrations, from starts that learned potentials proposed, and r²SCAN+rVV10, optB88-vdW and RPBE are single points on those structures. optB88-vdW is close kin to rev-vdW-DF2, so their agreement shows little. RPBE has no dispersion, so it binds large fragments too weakly, to the slab and to each other. A star marks what is adsorbed. Energies are electronic, with no zero-point energy unless they say so. PET-MAD ran with D3 dispersion. The slab is Mo48Si24, with its lowest 32 atoms held, in a cell of 1.35 nm² by 22.5 Å, with a dipole correction. Its k-mesh is 2×2 shifted for structures and 3×3 shifted for energies, which are extrapolated from a Gaussian smearing of 0.2 eV. Each energy had a search for lower electronic states. rev-vdW-DF2's also tested for a magnet, and the other methods have spin only where it found one. In a bond or a structure the slab's atoms are marked (s) and the layer's (l), and z is from the slab's highest atom under the layer alone. Atoms count as bonded within 1.22 times the sum of their covalent radii plus 0.1 Å, and hollows of different stacking aren't told apart. Wavenumbers are with the slab held still, so by the reduced mass the stretch of a bond to one of its atoms is too low, by up to about half where that atom is much the lighter. The layer is held still too, so the stretch of a heavy atom's bond to one of its light atoms can be several times too low. The layer's copies are spectators, and whatever the equation names is added to them. Every structure has that same count, which stay whole on the slab but are arranged anew, and its energy is taken against the layer alone, as its own search arranged it, which needn't be the lowest way. What is added can squeeze the spectators into the rest of a small cell, which can cost more than on a wide face at this coverage. Only a metal atom that is added, bare or in a complex, may bond to spectators, and not if one of its ligands is their like. Any other bond to one counts as another species, and so as another step. Whether such a layer would form, or last at a process's temperature, isn't tested here. Each reactant and product is at its lowest found, in a cell of its own with the whole layer.", "the_layer_alone_in_rev-vdW-DF2": {"copies_by_their_bonds": {"C to 1 Si": 8, "C to 1 Mo": 2}}, "search": "The learned potential PET-MAD began 18 scans and 40 guesses with the bonds half made, tried tops in 64 further arrangements of the spectators, and refined the lowest. DFT tried 3 of its lowest paths, and a lower one may exist. Moves between sites, of the spectators too, are taken to be faster than the step.", "known_errors": ["Against 15 barriers of small molecules on Ru, Rh, Ir and NiAl, derived from measurements (three are those of functionals that match molecular beams, one of them RPBE), the mean absolute error was 0.41 eV (46% of the mean size) in rev-vdW-DF2, 0.50 (55%) in r²SCAN+rVV10, 0.35 (39%) in optB88-vdW and 0.16 (18%) in RPBE. On average rev-vdW-DF2 put the 7 from the gas 0.56 eV (77%) too low, the 5 splittings on the surface 0.29 eV (31%) too low and the 3 recombinations 0.28 eV (22%) too high. In rev-vdW-DF2, 29 differences between them of over 0.2 eV (0.87 on average) were 58% off, and 86% had the right sign. So rev-vdW-DF2 missed our pass mark (0.2 eV and 25%, with differences under 50% off and 85% right in sign). RPBE met it. Trends between faces are barely tested. No measured case had a halogen, a precursor or a large ligand, or was on Mo or a silicide.", "That check is of clean faces. Among spectators only two values were checked, water's binding among O on Ru and CO's barrier to burning among O on Rh (with 0.44 of a layer, against the measured 0.5), and the mean absolute error was 0.18 eV (20% of the mean size) in rev-vdW-DF2, 0.33 (37%) in r²SCAN+rVV10, 0.18 (21%) in optB88-vdW and 0.27 (30%) in RPBE. These are too few for a pass.", "A lower arrangement may exist. A fragment that is no step's reactant has seldom had such a start.", "Of 161 random states and tops on covered faces, a search twice as long from another seed found one lower by over 0.1 eV for 29 (18%), by 1.12 eV at most, and only a higher one for 25. It found one for 1 of the 2 that had none.", "In 14 random cases with no spin in the narrower cells, VASP's r²SCAN+rVV10 gave the saddles' heights over their two ends within 0.008 eV of this program's on average (1.0% of their mean size), and 0.04 eV at worst."], "outcome": "The top is a saddle that was converged on DFT's forces, with a negative curvature along its mode. DFT relaxations from its two sides gave the structures before and after it. Those could stop at 0.05 eV/Å, so either may be a shelf and no true minimum.", "top_above_the_reactants_eV": {"covered": {"rev-vdW-DF2": 1.03, "r²SCAN+rVV10": 1.08, "optB88-vdW": 1.14, "RPBE": 1.13, "range": "0.11 eV, 10% of their mean size (0.11 eV without RPBE)"}, "clean": {"rev-vdW-DF2": 0.87, "r²SCAN+rVV10": 0.94, "optB88-vdW": 0.94, "RPBE": 1.08}}, "top_above_the_products_eV": {"covered": {"rev-vdW-DF2": 0.68, "r²SCAN+rVV10": 0.68, "optB88-vdW": 0.66, "RPBE": 0.73, "range": "0.07 eV, 10% of their mean size (0.02 eV without RPBE)"}, "clean": {"rev-vdW-DF2": 0.24, "r²SCAN+rVV10": 0.29, "optB88-vdW": 0.24, "RPBE": 0.2}}, "reaction_energy_eV": {"covered": {"rev-vdW-DF2": 0.35, "r²SCAN+rVV10": 0.4, "optB88-vdW": 0.48, "RPBE": 0.41, "range": "0.13 eV, 32% of their mean size (0.13 eV without RPBE)", "signs": "agree"}, "clean": {"rev-vdW-DF2": 0.63, "r²SCAN+rVV10": 0.65, "optB88-vdW": 0.71, "RPBE": 0.88}}, "rise_of_the_top_from_the_clean_face_eV": {"rev-vdW-DF2": 0.91, "r²SCAN+rVV10": 0.86, "optB88-vdW": 0.94, "RPBE": 1.3, "range": "0.44 eV, 44% of their mean size (0.08 eV without RPBE)", "signs": "agree"}, "rates": {"about": "By transition-state theory, at kT/h over the highest in free energy of the top and the two sides, with no tunnelling, diffusion or count of equivalent paths. Where two fragments meet, a constant is per site, and is to be multiplied by both coverages. The adsorbate's atoms vibrate harmonically on a rigid slab, with imaginary modes and those under 50 cm⁻¹ raised to that, which understates the entropy of what is loosely bound. They leave out the layer's own vibrations and the entropy of its arrangements.", "°C": [200, 300, 400], "forward": {"rev-vdW-DF2_zero_point_change_to_the_top_eV": -0.14, "rev-vdW-DF2_prefactor_over_the_top_at_300_°C_per_s": "7.2e+12", "log10_rate_constant_per_s": {"rev-vdW-DF2": [3.3, 5.0, 6.2], "r²SCAN+rVV10": [2.8, 4.6, 5.9], "optB88-vdW": [2.2, 4.1, 5.4], "RPBE": [2.2, 4.1, 5.5], "range": [1.1, 0.9, 0.8], "range_without_RPBE": [1.1, 0.9, 0.8]}}, "backward": {"rev-vdW-DF2_zero_point_change_to_the_top_eV": 0.03, "rev-vdW-DF2_prefactor_over_the_top_at_300_°C_per_s": "1.3e+13", "log10_rate_constant_per_s": {"rev-vdW-DF2": [5.5, 6.9, 7.9], "r²SCAN+rVV10": [5.5, 6.9, 7.9], "optB88-vdW": [5.7, 7.1, 8.0], "RPBE": [5.0, 6.5, 7.5], "range": [0.7, 0.6, 0.5], "range_without_RPBE": [0.2, 0.2, 0.1]}}}, "in_rev-vdW-DF2": {"apart": {"CH3*": "C to 1 Mo", "CH2*": "C to 2 Mo and 1 Si; H to 1 Mo", "H*": "H to 3 Mo"}, "along_the_path": {"before": {"eV_against_the_top_on_the_structures_mesh": -0.72, "parting_C1–H4_Å": 1.12, "bonded": "C to 1 Mo and 1 Si; H to 1 Mo"}, "top": {"eV_against_the_top_on_the_structures_mesh": 0.0, "parting_C1–H4_Å": 1.7, "bonded": "C to 1 Mo and 1 Si; H to 1 Mo"}, "after": {"eV_against_the_top_on_the_structures_mesh": -0.42, "parting_C1–H4_Å": 2.77, "bonded": "C to 1 Mo and 1 Si; H to 2 Mo"}}, "at_the_top": {"bonds_to_the_slab_Å": {"C1–Si(s)": [1.89], "C1–Mo(s)": [2.28], "H4–Mo(s)": [1.74]}, "own_bonds_Å": {"C1–H2": 1.09, "C1–H3": 1.1}, "bader_charge_e": -1.03, "bader_charges_e": {"C1": -0.91, "H2": 0.03, "H3": 0.02, "H4": -0.17}, "work_function_eV": {"the_layer_alone": 4.2, "with_it": 4.18}, "wavenumbers_cm-1": "820i 254 402 421 561 658 875 917 1327 1848 2993 3104", "to_the_nearest_spectators_Å": ["H2–H(l) 1.84", "H3–H(l) 1.87", "H4–H(l) 2.34"], "structure_Å": "C1 0.00 0.00 1.14; H2 -0.31 -0.96 1.55; H3 0.32 0.67 1.95; H4 1.57 -0.59 0.85; Mo(s) 1.20 -0.15 -0.80; Si(s) -1.28 0.78 -0.01; H(l) -0.02 -2.72 1.99; H(l) 1.11 2.37 2.04; H(l) 2.75 1.00 2.10"}}, "run_times": ["a search for a fragment's layers with the learned potential PET-MAD (168 atoms): 8,028 s on 16 vCPUs (AMD EPYC).", "anneals by molecular dynamics, and relaxations with a learned potential, and not DFT (112 atoms): 88 s on one shared H100.", "relaxations with a learned potential, and not DFT (112 atoms): 1 s on one shared H100.", "rev-vdW-DF2 relaxation of a slab in our DFT code, 5 runs (112 atoms): 105 to 276 s each on 16 vCPUs (AMD EPYC, Intel Xeon).", "rev-vdW-DF2 single point on a slab in our DFT code, with a search for lower electronic states, 3 runs (112 to 116 atoms): 39 to 455 s each on 16 vCPUs (AMD EPYC, Intel Xeon).", "a search for a fragment's poses with the learned potential PET-MAD (76 atoms): 110 s on 16 vCPUs (AMD EPYC).", "a search for a step's saddles with the learned potential PET-MAD, 2 runs (76 to 116 atoms): 847 to 1,314 s each on 16 vCPUs (AMD EPYC).", "a search for a fragment's poses among spectators with the learned potential PET-MAD (116 atoms): 296 s on 16 vCPUs (AMD EPYC).", "rev-vdW-DF2 search for a saddle and its ends in our DFT code, with the learned potential PET-MAD choosing the steps (116 atoms): 1,212 s on 16 vCPUs (Intel Xeon).", "r²SCAN+rVV10 single point on a slab in our DFT code, with a search for lower electronic states, 2 runs (112 to 116 atoms): 177 to 333 s each on 16 vCPUs (AMD EPYC).", "optB88-vdW single point on a slab in our DFT code, with a search for lower electronic states, 2 runs (112 to 116 atoms): 81 to 135 s each on 16 vCPUs (AMD EPYC, Intel Xeon).", "RPBE single point on a slab in our DFT code, with a search for lower electronic states, 2 runs (112 to 116 atoms): 43 to 65 s each on 16 vCPUs (AMD EPYC).", "rev-vdW-DF2 force constants of an adsorbate by finite differences in our DFT code (116 atoms): 544 s on 16 vCPUs (Intel Xeon)."]}